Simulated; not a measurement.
{"formula": "Cu2In2TeS3", "space_group": "C2", "property": "point defect", "of": {"defect": "Mn on Cu's site"}, "method": {"name": "r²SCAN supercell at one k-point, searched from several starting structures in PBEsol, corrected for its size, and set against HSE06's band edges", "program": "VASP 6.6.1, with our DFT code for the band edges and the permittivity, and pydefect 0.10.1 for the correction", "known_error": "Twenty-nine levels of Ti to Cu, nearly all in tetrahedral semiconductors, were 0.2 eV from measured ones on average, but both in gaps of over 3.5 eV were 0.8 too high; formation energies were 0.5 eV off for Schottky and Frenkel pairs, nearly all in halides, and a like calculation of neutral oxygen vacancies was 0.8 eV off."}, "notes": ["Charges from +4 to 0 were calculated, in a supercell of 48 atoms whose images lie 10.7 Å apart. There, at one mean-value k-point, away from Γ, VASP relaxed 29 defect structures with PBEsol, and then, with r²SCAN, the best at each charge that the defect held. A relaxation stops, often at its first step in the second functional, once it is predicted to gain under 4 meV more in the first or 8 meV in the second, and that gain is counted. One that runs out of steps may have up to 50 meV left. The size correction (after Kumagai and Oba) uses a static permittivity of 11.4 to 12.5 by axis, from our DFT code's perturbation theory with r²SCAN. That functional gives this crystal a direct gap of only 0.34 eV, so the permittivity is a rough one, from a coarse k-mesh that avoids the points of high symmetry.", "Where Mn has a partly filled d or f shell, its levels are less sure, since r²SCAN misplaces such a shell.", "Only the nearest neighbours are listed, so longer bonds may be left out.", "The remaining notes are on the crystal's structure and ground state.", "r²SCAN puts Cu's and Ag's filled d levels too high, so such a compound's gap is typically 0.6 to 1.1 eV too narrow, and can close."], "caution": "Some of these results are doubtful; see the notes after them.", "structure": {"cell": {"a": 12.778, "b": 5.715, "c": 5.678, "beta": 116.22}, "sites": [["Cu", "4c", 0.1382, 0, 0.415], ["In", "4c", 0.1297, 0.4597, 0.8648], ["Te", "2a", 0, 0.7695, 0], ["S", "2b", 0, 0.1974, 0.5], ["S", "4c", 0.2498, 0.7282, 0.7255]], "relaxed_in": "r²SCAN", "starting_structure": "a calculated one from the Open Quantum Materials Database"}, "values": {"host_band_gap_eV": 1.04, "stable_charges": [1, 0], "further_charges_may_be_stable": true, "transition_levels": [{"charges": "+1/0", "above_valence_band_eV": null, "below_conduction_band_eV": null}], "formation_energy_with_fermi_level_at_valence_band_top_eV": {"+1": -0.32, "0": null}, "formation_energy_with_fermi_level_in_mid_gap_eV": 0.2, "growth_for_these_energies": {"favours_the_defect": "most", "chemical_potentials_from_elements_at_0_K_eV": {"Mn": -1.19, "Cu": 0.0}, "in_equilibrium_with": ["the phases into which the crystal would decompose, in its place", "solid CuInS₂ from the Materials Project", "solid CuInTe₂ from the Materials Project", "solid InTe (structure by analogy)", "solid MnS from the Materials Project"]}, "unpaired_electrons": {"+1": 5}}, "ground_state": {"method": "r²SCAN", "program": "our DFT code", "energy_above_hull_meV_per_atom": 29, "magnetic_order": "none"}, "notes_on_the_results": {"notes": ["Aligned by the mean electrostatic potential, HSE06's valence-band top lies 0.59 eV below r²SCAN's, and its conduction-band bottom 0.11 eV above r²SCAN's, whose gap is 0.35 eV with the supercell's settings. These values leave out spin–orbit coupling, which narrows the ground state's gap by 0.02 eV. Unless it is said below, a deep level stays put while those edges move, so its depth changes by that edge's shift.", "The level (+1/0) isn't given: a further electron may well be held like the one before it, but this method can't show how deeply. It isn't known whether the defect can turn negative.", "At a charge of +1, with five unpaired electrons and 95% of the atoms' spin on one Mn, it has 3 S at 2.41 Å and 1 Te at 2.73 Å, where Cu had 3 S at 2.32 Å and 1 Te at 2.59 Å.", "These energies put the crystal 29 meV per atom above its competing phases of other formulas, which is within the functional's error, so it is taken as level with them, which narrows the chemical potentials' range or fixes them.", "These further numbers aren't settled. By r²SCAN's own states, at +3, +2, +1 and 0, (+1/0) lies 2.68 eV inside the conduction band. A level so far inside a band says little of the defect, since one of its two states is then far from the lowest at its charge. A carrier in a wide orbital is counted from its band edge there, and moves with it from r²SCAN to HSE06. The energy of so spread an electron depends on the cell. At its one k-point, the perfect crystal's lowest empty level lies 0.79 eV above the conduction-band bottom. The energy of so spread a hole depends on the cell. At its one k-point, the perfect crystal's highest filled level lies 0.08 eV below the valence-band top.", "These numbers aren't settled, and are only for information. With the Fermi level at the valence-band top, the formation energy came out at 0.71 eV or less at a charge of 0. A bound isn't a run's energy, but that of the next charge with a weakly bound carrier added.", "With the Fermi level at the valence-band top, the formation energy is 1.97 eV at a charge of +2. By these runs that charge is never stable, and in a larger cell the defect may not keep it.", "Elemental Mn is taken as antiferromagnetic, body-centred cubic δ-Mn. That came out below α-Mn, the real form at room temperature, in the collinear magnetic orders that we calculated. With the Fermi level less than 0.32 eV above the valence-band top its energy is below zero, so it would form until it had pushed the Fermi level back."]}, "run_times": {"this_property": ["Our DFT code, r²SCAN single point (8 atoms, 48 k-points): 7 s on 4 vCPUs (Intel Xeon 6975P-C).", "Our DFT code, HSE06 single point (8 atoms, 75 k-points): 71 s on 16 vCPUs (AMD EPYC).", "Our DFT code, r²SCAN single point with band energies (8 atoms, 5×5×5 k-mesh, bands at 4 k-points): 12 s on 4 vCPUs (AMD EPYC).", "Our DFT code, r²SCAN DFPT permittivity and Born charges with their ground state (8 atoms, 48 k-points): 5.6 min on 4 vCPUs (Intel Xeon 6975P-C).", "Our DFT code, r²SCAN DFPT Γ-point phonons with their ground state (8 atoms, 48 k-points): 58 min on 4 vCPUs (Intel Xeon 6975P-C).", "pydefect, finite-size charge corrections, 27 runs: 1 to 3 s each on 4 vCPUs, summing to 56 s.", "Its runs, timed or not, include those on the perfect crystal, and any on an element, but not those behind its hull of competing phases."]}}